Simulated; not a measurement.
{"material": "amorphous Ti₁O₁.₄₅N₀.₃₆ on monolayer MoSe₂", "family": "amorphous insulators on monolayer channels", "design": {"channel": "MoSe2", "host": "Ti", "guest": null, "share": 0.3, "nitrogen": 0.2}, "what": "band alignment of amorphous Ti₁O₁.₄₅N₀.₃₆ and monolayer MoSe₂, as the mean of 15 stacks", "method": "A stack is periodic, with one perfect trigonal prismatic sheet of 12 formula units between the two faces of a film of the insulator. The film was melted and quenched alone by the learned potential PET-MAD, with every mass set to 25 u, and four hydrogens on each face, which extra anions balance (two H₂O in an oxide). Restraints kept it within 21 Å, the anions apart, and each hydrogen on an anion near its face. That potential, with D3's dispersion, laid the sheet on the film and set the stack's height. Then r²SCAN+rVV10 relaxed its atoms for up to about eight steps at Γ, and r²SCAN at one other k-point lined up the sheet and the film's middle by the potentials at their atoms. The insulator's edges are medians over 6 cells of the glass alone, which PET-MAD quenched and r²SCAN relaxed. They are from PBE0 with 1/ε∞ of exact exchange, in one snapshot of PET-MAD's zero-point and 300 K vibrations. The sheet is cut from the 2H crystal, as r²SCAN+rVV10 relaxes that. Its edges are the free sheet's in HSE06, each moved as spin–orbit coupling moves r²SCAN's. The code is our DFT code, but for the crystal, the spin–orbit shifts and the glass's ε∞, which are VASP's. VASP is version 6.6.1, in our patched build r9 for the channel, and our patched build r10 for the permittivity. Stacks and cells of the glass are tested by their structures, with limits of our own, and those that fail are left out of the means. A stack fails if its film flew apart in the melt, if its film is polarised, if it holds a molecule of N₂, or if it partly crystallised. A cell of the glass fails for either of the last two reasons, and also counts as partly crystallised if neighbouring cations' bond-order vectors q₆ overlap by over 0.5 on average. One with a bond between two anions is also run in r²SCAN on 2×2×2 k-points, and fails unless it has a gap of at least 0.5 eV there. Any that fail several tests are counted under only one. The method's own check against measurements was made without these tests. A film counts as polarised if its ions' formal charges, such as −2 for O, add up to a dipole of over 15 e Å, or if its potential varies by over 1 eV with depth. That potential is r²SCAN's at the atoms, less the bulk glass's, averaged over each of six layers 3 Å deep, and without the part that the two surfaces share in the median of this design's films. In 3 of the 6 cells of the glass that count, the conduction edge passes over a different number of empty levels in the snapshot than at rest, so its shift with the vibrations is partly a change of level. PET-MAD gives forces in two ways, as the gradient of its energy and by a quicker direct prediction, which needn't agree with it. The glass alone was quenched with the gradient. The stacks, and the glasses in the method's own check against measurements, were quenched with the direct forces. The optical permittivity is from r²SCAN in VASP.", "check_against_measurements": {"summary": "This method failed its check, against 20 barriers for holes by photoemission on MoS₂ and WS₂ of one or more layers. A change of insulator was 1.31 eV off (root mean square), where 0.5 was allowed and predicting no change gives 1.28. The values were 1.0 eV off, and the worst, one each of TiO₂ and ZnO, 2.5 eV. Three changes of channel on silica were 0.95 eV off, against 0.57. Six conduction edges by internal photoemission were from 0.4 eV too low to 1.4 eV too high. These figures are from before hydrogen was tethered to the anions in the melt. The channel's gap, which the barrier for electrons subtracts, is unchecked, as are the density, the permittivity and the bonds.", "properties": {}}, "caveats": ["A stack has a gap if r²SCAN gives it over 0.3 eV at its one k-point. The others are averaged in, and the mean is unsound if they are the majority.", "By our own rule, a cell is partly crystallised if its cations' strongest Bragg peak is over half a perfect crystal's. Glassy ones have 0.15 to 0.4 of it, and some lie between.", "The hybrid's gaps of these glasses can miss those of real films by about 2 eV either way. Silica's is 9.9 eV against a measured 8.9 (Afanas'ev and Stesmans, 2000).", "The quick quench leaves defects in some films, such as molecules of water, or silicon with under four anions."], "caution": "Some of these results are doubtful; see the notes after them.", "percent_of_stacks_with_a_gap": 100.0, "channel_gap_ev": 1.799, "values": {"electron_barrier_ev": 0.023, "hole_barrier_ev": 1.758, "insulator_gap_ev": 3.58, "density_g_cm3": 3.529, "optical_permittivity": 5.671}, "standard_errors_of_sampling": {"electron_barrier_ev": 0.055, "hole_barrier_ev": 0.1, "insulator_gap_ev": 0.071, "density_g_cm3": 0.031, "optical_permittivity": 0.064}, "standard_deviation_between_stacks_ev": 0.158, "with_the_glass_edges_from": {"r2scan": {"electron_barrier_ev": -0.516, "hole_barrier_ev": 1.277}, "hse06": {"electron_barrier_ev": -0.025, "hole_barrier_ev": 1.736}, "dielectric_dependent_pbe0_at_rest": {"electron_barrier_ev": 0.062, "hole_barrier_ev": 1.788}}, "tests_of_the_structures": {"stacks": {"calculated": 16, "passed": 15, "polarised": 1}, "cells_of_the_glass": {"calculated": 6, "passed": 6}}, "estimate_for_four_sheets": {"how": "No such stack was calculated. Four free sheets' edges are placed by the potentials at their outermost sheet's atoms, in the monolayer's line-up. They are from a 6×6 k-mesh, which can widen the gap by about 0.1 eV.", "electron_barrier_ev": 0.062, "hole_barrier_ev": 1.979, "channel_gap_ev": 1.539}, "definitions": "The barrier for holes is the channel's valence edge less the insulator's, and that for electrons is the insulator's conduction edge less the channel's. By our own rule, the glass's valence edge passes over one filled level for every 20 anions, which in oxides usually puts it 0.2 to 0.7 eV under the highest, and with nitrogen can put it further. Its conduction edge passes over up to as many empty levels that are spread over fewer than ten atoms.", "notes_on_the_results": {"caveats": ["The barriers rest on the dipoles of the film's faces, which the potential and the assumed amount of hydrogen set, and the standard errors leave that out. The potential feels no long-range field, and nothing keeps a film unpolarised. So a stack's barriers are for the film's middle, between faces whose own can differ by up to 1 eV in the stacks that count. An insulator that is grown on a sheet may meet it quite differently, and its screening of the sheet's gap isn't included."]}, "run_times": ["r²SCAN and HSE06 on the channel in our DFT code, 2 runs (3 to 12 atoms): 10 to 58 s each on 16 vCPUs (AMD EPYC).", "melt and quench of the film with PET-MAD, 16 runs (138 atoms): 1,024 to 2,272 s each on 4 vCPUs (AMD EPYC, Intel Xeon).", "relaxation of the sheet on the film with PET-MAD and D3, 16 runs (174 atoms): 271 to 830 s each on 4 vCPUs (AMD EPYC, Intel Xeon).", "r²SCAN+rVV10 relaxation of the stack in our DFT code, 16 runs (174 atoms): 95 to 164 s each on 16 vCPUs (AMD EPYC, Intel Xeon).", "melt, quench and vibrations of the glass with PET-MAD, on its energy's gradient, 6 runs (107 atoms): 2,155 to 3,339 s each on 4 vCPUs (AMD EPYC, Intel Xeon).", "r²SCAN relaxation of the glass in our DFT code, 6 runs (107 atoms): 176 to 601 s each on 16 vCPUs (AMD EPYC, Intel Xeon).", "levels of the glass in our DFT code, once with HSE06 and twice with dielectric-dependent PBE0, 6 runs (107 atoms): 279 to 495 s each on 16 vCPUs (AMD EPYC, Intel Xeon)."]}